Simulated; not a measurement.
{"material": "amorphous La₀.₅Ti₀.₅O₁.₀₇N₀.₄₆ on monolayer MoS₂", "family": "amorphous insulators on monolayer channels", "design": {"channel": "MoS2", "host": "La", "guest": "Ti", "share": 0.5, "nitrogen": 0.3}, "what": "one cell of amorphous La₀.₅Ti₀.₅O₁.₀₇N₀.₄₆", "formula": "La20Ti20N18O43", "method": "Quenched from the melt with the learned potential PET-MAD, which also gave the vibrations, and relaxed with its cell in r²SCAN (our DFT code). The gap with vibrations is from one snapshot, so its difference from the gap at rest is noisy. A gap is at Γ. It passes over one filled level for every 20 anions, and up to as many empty ones that are spread over fewer than ten atoms. The optical permittivity is from r²SCAN in VASP.", "check_against_measurements": {"summary": "This method failed its check, against 20 barriers for holes by photoemission on MoS₂ and WS₂ of one or more layers. A change of insulator was 1.31 eV off (root mean square), where 0.5 was allowed and predicting no change gives 1.28. The values were 1.0 eV off, and the worst, one each of TiO₂ and ZnO, 2.5 eV. Three changes of channel on silica were 0.95 eV off, against 0.57. Six conduction edges by internal photoemission were from 0.4 eV too low to 1.4 eV too high. These figures are from before hydrogen was tethered to the anions in the melt. The channel's gap, which the barrier for electrons subtracts, is unchecked, as are the density, the permittivity and the bonds.", "properties": {}}, "caveats": ["By our own rule, a cell is partly crystallised if its cations' strongest Bragg peak is over half a perfect crystal's. Glassy ones have 0.15 to 0.4 of it, and some lie between.", "The hybrid's gaps of these glasses can miss those of real films by about 2 eV either way. Silica's is 9.9 eV against a measured 8.9 (Afanas'ev and Stesmans, 2000)."], "quench_ps": 14.1, "partly_crystallised": false, "density_g_cm3": 5.101, "optical_permittivity_zz": 5.056, "gap_ev": {"r2scan": 2.725, "hse06": 3.557, "dielectric_dependent_pbe0": 3.882, "dielectric_dependent_pbe0_with_vibrations": 3.899}, "cations": {"La": {"anions_around": 7.05, "median_bond_angstrom": 2.533}, "Ti": {"anions_around": 4.95, "median_bond_angstrom": 1.925}}, "largest_force_left_ev_angstrom": 0.028, "structure_from_learned_potential": {"lattice_angstrom": [[11.562, 0.0, 0.0], [0.0, 11.562, 0.0], [0.0, 0.0, 11.562]], "sites_fractional": [["La", 0.364, 0.7881, 0.6294], ["La", 0.2263, 0.0568, 0.4064], ["O", 0.5115, 0.4638, 0.0853], ["Ti", 0.7744, 0.0933, 0.7431], ["Ti", 0.0809, 0.8054, 0.4177], ["N", 0.3068, 0.9481, 0.9878], ["O", 0.0182, 0.1206, 0.2733], ["Ti", 0.2468, 0.9161, 0.1455], ["O", 0.1768, 0.2352, 0.4363], ["O", 0.4376, 0.677, 0.3774], ["La", 0.2968, 0.3656, 0.5119], ["N", 0.1757, 0.1595, 0.9639], ["O", 0.1103, 0.4408, 0.5156], ["Ti", 0.8719, 0.6015, 0.4426], ["Ti", 0.9705, 0.9656, 0.2533], ["La", 0.0123, 0.3207, 0.3636], ["Ti", 0.0139, 0.1631, 0.882], ["Ti", 0.5843, 0.7419, 0.9974], ["O", 0.7443, 0.9703, 0.8409], ["N", 0.6461, 0.1755, 0.764], ["La", 0.7186, 0.7892, 0.711], ["O", 0.0971, 0.2847, 0.7934], ["O", 0.3041, 0.3561, 0.7252], ["O", 0.3941, 0.3164, 0.3086], ["N", 0.2533, 0.0708, 0.1968], ["Ti", 0.8952, 0.0477, 0.4928], ["O", 0.4954, 0.8358, 0.8922], ["N", 0.3598, 0.1455, 0.8269], ["La", 0.7053, 0.4931, 0.1549], ["O", 0.7997, 0.0323, 0.3738], ["Ti", 0.4463, 0.8288, 0.3432], ["Ti", 0.3352, 0.7844, 0.9394], ["N", 0.0371, 0.4806, 0.0257], ["La", 0.8877, 0.9051, 0.9775], ["Ti", 0.5301, 0.296, 0.3768], ["O", 0.5809, 0.3592, 0.8966], ["O", 0.1036, 0.2983, 0.1645], ["O", 0.3999, 0.843, 0.1946], ["N", 0.0262, 0.9587, 0.4533], ["Ti", 0.2313, 0.0299, 0.8774], ["Ti", 0.3758, 0.0749, 0.6775], ["O", 0.4936, 0.9694, 0.6845], ["O", 0.8988, 0.7717, 0.8128], ["O", 0.9456, 0.8059, 0.2925], ["La", 0.7393, 0.8033, 0.2315], ["O", 0.8373, 0.9775, 0.1646], ["N", 0.4232, 0.6407, 0.969], ["N", 0.7908, 0.6758, 0.5539], ["O", 0.5948, 0.6793, 0.1519], ["O", 0.0664, 0.5871, 0.7066], ["La", 0.7385, 0.1593, 0.2118], ["O", 0.5866, 0.1474, 0.0772], ["La", 0.0738, 0.8322, 0.7245], ["Ti", 0.2474, 0.2702, 0.8535], ["O", 0.1883, 0.8365, 0.3046], ["N", 0.6629, 0.629, 0.9134], ["La", 0.5896, 0.0184, 0.5038], ["O", 0.4695, 0.5178, 0.7702], ["N", 0.4129, 0.174, 0.5578], ["La", 0.6056, 0.6001, 0.4852], ["O", 0.5546, 0.733, 0.612], ["O", 0.2086, 0.5227, 0.1945], ["N", 0.7875, 0.4314, 0.7588], ["O", 0.2856, 0.5735, 0.6], ["O", 0.8931, 0.7126, 0.0616], ["O", 0.2287, 0.7455, 0.0711], ["O", 0.5339, 0.3997, 0.5014], ["La", 0.0602, 0.6801, 0.1619], ["Ti", 0.9345, 0.3366, 0.0718], ["La", 0.2679, 0.5461, 0.8101], ["Ti", 0.1136, 0.1232, 0.1283], ["O", 0.875, 0.4488, 0.4755], ["N", 0.8772, 0.2063, 0.7936], ["O", 0.7612, 0.6081, 0.3217], ["O", 0.2433, 0.9832, 0.6999], ["N", 0.1593, 0.7668, 0.5533], ["N", 0.2531, 0.7549, 0.8084], ["O", 0.0337, 0.639, 0.416], ["O", 0.0518, 0.0032, 0.8505], ["N", 0.9474, 0.1772, 0.0273], ["La", 0.5141, 0.3237, 0.7044], ["La", 0.4479, 0.2802, 0.1034], ["La", 0.3891, 0.6174, 0.1692], ["Ti", 0.5363, 0.5221, 0.9135], ["N", 0.07, 0.9499, 0.1232], ["O", 0.6198, 0.3418, 0.2552], ["O", 0.863, 0.3366, 0.2163], ["O", 0.7887, 0.9919, 0.6075], ["N", 0.8078, 0.3974, 0.9955], ["O", 0.9245, 0.2004, 0.5161], ["La", 0.9485, 0.3612, 0.6541], ["La", 0.8783, 0.5763, 0.8922], ["O", 0.5879, 0.1489, 0.36], ["La", 0.5529, 0.0264, 0.9125], ["Ti", 0.1317, 0.5978, 0.5636], ["Ti", 0.1668, 0.4189, 0.0856], ["Ti", 0.7468, 0.3198, 0.8568], ["O", 0.6778, 0.8658, 0.0385], ["O", 0.2844, 0.3831, 0.9696], ["O", 0.3909, 0.9233, 0.4576], ["O", 0.598, 0.8635, 0.3647]]}, "structure_after_r2scan": {"lattice_angstrom": [[11.208, -0.228, 0.426], [-0.228, 11.62, 0.1], [0.426, 0.1, 11.708]], "sites_fractional": [["La", 0.3548, 0.8027, 0.6316], ["La", 0.2308, 0.0859, 0.3943], ["O", 0.4821, 0.4573, 0.101], ["Ti", 0.7831, 0.0998, 0.7311], ["Ti", 0.0847, 0.8178, 0.4216], ["N", 0.3248, 0.9496, 0.9735], ["O", 0.0397, 0.1224, 0.282], ["Ti", 0.261, 0.9297, 0.1361], ["O", 0.1411, 0.244, 0.4817], ["O", 0.399, 0.6961, 0.3798], ["La", 0.2999, 0.3728, 0.5196], ["N", 0.1858, 0.158, 0.9599], ["O", 0.1621, 0.4832, 0.4409], ["Ti", 0.859, 0.5824, 0.4559], ["Ti", 0.9645, 0.9762, 0.2446], ["La", 0.0384, 0.3459, 0.3475], ["Ti", 0.0166, 0.1652, 0.8927], ["Ti", 0.5798, 0.7283, 0.0009], ["O", 0.7456, 0.9699, 0.8307], ["N", 0.651, 0.178, 0.7622], ["La", 0.6967, 0.7771, 0.7224], ["O", 0.1061, 0.2861, 0.7994], ["O", 0.3215, 0.3574, 0.716], ["O", 0.3748, 0.263, 0.3351], ["N", 0.2749, 0.0882, 0.1784], ["Ti", 0.8933, 0.03, 0.5039], ["O", 0.5132, 0.8214, 0.8777], ["N", 0.3686, 0.1468, 0.8139], ["La", 0.6888, 0.4825, 0.1632], ["O", 0.8217, 0.0234, 0.3724], ["Ti", 0.4196, 0.8456, 0.3394], ["Ti", 0.3373, 0.7804, 0.9371], ["N", 0.0439, 0.4798, 0.0041], ["La", 0.8767, 0.902, 0.9675], ["Ti", 0.5192, 0.2656, 0.3991], ["O", 0.5677, 0.3509, 0.9052], ["O", 0.1227, 0.3059, 0.1514], ["O", 0.4081, 0.8572, 0.1858], ["N", 0.0388, 0.9549, 0.4955], ["Ti", 0.2364, 0.0289, 0.8742], ["Ti", 0.3851, 0.085, 0.6665], ["O", 0.4937, 0.9774, 0.6825], ["O", 0.8963, 0.7675, 0.8055], ["O", 0.9543, 0.8242, 0.2967], ["La", 0.7355, 0.7945, 0.2248], ["O", 0.8345, 0.976, 0.1587], ["N", 0.419, 0.6425, 0.9845], ["N", 0.7605, 0.6366, 0.5681], ["O", 0.5877, 0.668, 0.1607], ["O", 0.0651, 0.5399, 0.6826], ["La", 0.7391, 0.1614, 0.201], ["O", 0.5935, 0.1376, 0.0714], ["La", 0.0557, 0.8674, 0.6983], ["Ti", 0.2612, 0.272, 0.8498], ["O", 0.2062, 0.8691, 0.3146], ["N", 0.6585, 0.611, 0.9275], ["La", 0.6017, 0.993, 0.4981], ["O", 0.4747, 0.5213, 0.7803], ["N", 0.4434, 0.188, 0.5471], ["La", 0.5795, 0.6211, 0.4707], ["O", 0.5537, 0.7706, 0.5894], ["O", 0.1833, 0.5305, 0.1898], ["N", 0.7903, 0.4168, 0.768], ["O", 0.2951, 0.5832, 0.5995], ["O", 0.8871, 0.7118, 0.0661], ["O", 0.2299, 0.7586, 0.0818], ["O", 0.5277, 0.4091, 0.4799], ["La", 0.0505, 0.6895, 0.1623], ["Ti", 0.9361, 0.3445, 0.0704], ["La", 0.2538, 0.5427, 0.7955], ["Ti", 0.1259, 0.1301, 0.1241], ["O", 0.8994, 0.4307, 0.4801], ["N", 0.8759, 0.1995, 0.8177], ["O", 0.7579, 0.6009, 0.3319], ["O", 0.2445, 0.9894, 0.6975], ["N", 0.159, 0.7651, 0.5518], ["N", 0.2489, 0.7512, 0.8166], ["O", 0.0145, 0.6572, 0.4272], ["O", 0.051, 0.0072, 0.8538], ["N", 0.9542, 0.1829, 0.0427], ["La", 0.5436, 0.3419, 0.6983], ["La", 0.4437, 0.2594, 0.1201], ["La", 0.3749, 0.6226, 0.1843], ["Ti", 0.5175, 0.5082, 0.9277], ["N", 0.0827, 0.962, 0.1208], ["O", 0.5994, 0.3177, 0.2448], ["O", 0.8722, 0.3528, 0.2196], ["O", 0.7849, 0.9524, 0.6067], ["N", 0.7998, 0.3882, 0.005], ["O", 0.8747, 0.1645, 0.5825], ["La", 0.9557, 0.3414, 0.6593], ["La", 0.8781, 0.5698, 0.8841], ["O", 0.6151, 0.1421, 0.3708], ["La", 0.5491, 0.0236, 0.9073], ["Ti", 0.1391, 0.6001, 0.5474], ["Ti", 0.1753, 0.4332, 0.07], ["Ti", 0.7416, 0.3075, 0.871], ["O", 0.6769, 0.8552, 0.0374], ["O", 0.2954, 0.392, 0.9529], ["O", 0.3851, 0.9474, 0.4576], ["O", 0.5839, 0.8543, 0.3539]]}, "run_times": ["r²SCAN and HSE06 on the channel in our DFT code, 2 runs (3 to 12 atoms): 8 to 30 s each on 16 vCPUs (AMD EPYC, Intel Xeon).", "melt, quench and vibrations of the glass with PET-MAD, 6 runs (101 atoms): 1,423 to 3,233 s each on 4 vCPUs (AMD EPYC).", "r²SCAN relaxation of the glass in our DFT code, 6 runs (101 atoms): 284 to 689 s each on 16 vCPUs (AMD EPYC, Intel Xeon).", "levels of the glass in our DFT code, once with HSE06 and twice with dielectric-dependent PBE0, 6 runs (101 atoms): 313 to 1,144 s each on 16 vCPUs (AMD EPYC, Intel Xeon).", "melt and quench of the film with PET-MAD, 16 runs (122 atoms): 1,397 to 2,246 s each on 4 vCPUs (AMD EPYC).", "relaxation of the sheet on the film with PET-MAD and D3, 16 runs (158 atoms): 361 to 714 s each on 4 vCPUs (AMD EPYC).", "r²SCAN+rVV10 relaxation of the stack in our DFT code, 16 runs (158 atoms): 100 to 171 s each on 16 vCPUs (AMD EPYC, Intel Xeon)."]}